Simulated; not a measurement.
{"formula": "CaCoGe2O6", "space_group": "C2/c", "property": "lattice thermal conductivity", "of": {"temperature_K": 300}, "method": {"name": "the phonons' Boltzmann equation with three-phonon, four-phonon and isotope scattering but none by spins, and wave-like tunnelling between branches, on forces from r²SCAN+U", "program": "The DFT code, phono3py 4.13 and FourPhonon 1.3, with our own scripts for the force constants", "known_error": "In our test of r²SCAN near 300 K on 44 crystals that are bonded in three dimensions, it lay typically 13% above single crystals' measured values and 50% above polycrystals', and one in ten was off by a factor of 2. None of those was a metal or a magnet, or held hydrogen."}, "notes": ["Those differ slightly, which adds to the error of any difference between the runs, and can by itself fail a check.", "The crystal is taken as perfectly ordered, and any mixing of its elements on one kind of site, as in a solid solution, would usually lower the conductivity, and greatly if their masses differ widely.", "The conductivity is a mean over directions, for the perfect lattice as it is at 0 K, whether or not that survives to this temperature.", "The force constants were fitted to the forces in 36 randomly displaced supercells, with Born charges found by perturbation theory with PBEsol+U, on the crystal as relaxed in that, with a U of 3.32 eV on Co.", "The forces are those of the antiferromagnetic state that was calculated, at 0 K. Heat that the spins carry is left out, and so is their scattering of phonons. That scattering would lower the lattice's part, above all where the spins are disordered. In our test at 300 K, MnF₂, MnO and MnTe, and NiO and Fe₂O₃ with a U, came out at 0.7 to 1.4 times their measured conductivities, but Cr₂O₃ at 3.4 times.", "The strongest bonds set the cubic forces' share, which says little of a loosely held atom.", "The carriers' medians are weighted by the heat that each mode carries, and that of the free path needn't be the product of the other two. These medians follow whichever modes still carry the heat, so more scattering can raise them.", "Branches are counted from the lowest at each wavevector.", "The phonons' mesh has 350 wavevectors, and a listed mode's share of the heat is that of all its equivalent wavevectors together. The modes nearest Γ also stand for the longer waves that the mesh misses, so their shares, and those of the lowest frequencies, depend on the mesh.", "Tunnelling between branches is in the conductivity, and is left out of the shares of the heat and of the medians.", "An element's sites are numbered in the order in which the structure lists them.", "The heat capacity and the diffusivity too are the vibrations' alone.", "Wavevectors q are in the reciprocal axes of the conventional cell.", "The remaining notes are on the crystal's structure and ground state.", "In our tests on oxides, the gap in r²SCAN with a U missed measured ones by 0.5 eV on average, and was about as often too wide as too narrow.", "r²SCAN+U can choose the wrong magnetic order, or give one to a crystal that really has none."], "values": {"conductivity_W_per_m_K": 5.3, "conductivity_by_axis_W_per_m_K": {"a": 5.1, "b": 4.0, "c": 6.5}, "principal_conductivities_W_per_m_K": [4.0, 5.0, 6.8], "isotopically_pure_conductivity_W_per_m_K": 5.3, "conductivity_in_100_nm_grains_W_per_m_K": 3.9, "conductivity_by_axis_within_one_100_nm_grain_W_per_m_K": {"a": 3.5, "b": 3.0, "c": 5.1}, "frequency_below_which_heat_is_carried_in_100_nm_grains_cm-1": {"50%": 86, "90%": 229}, "percent_of_heat_by_the_lowest_three_branches_in_100_nm_grains": 61, "lattice_thermal_diffusivity_mm2_per_s": 2.0, "isochoric_heat_capacity_MJ_per_m3_K": 2.6, "heat_carriers": {"median_free_path_nm": 24, "median_speed_km_per_s": 3.1, "median_lifetime_ps": 7.4, "percent_of_heat_capacity_that_carries_half_the_heat": 0.98}, "frequency_below_which_heat_is_carried_cm-1": {"50%": 68, "90%": 196}, "percent_of_heat_by_frequency_cm-1": {"0 to 50": 32, "50 to 100": 36, "100 to 150": 15, "150 to 200": 6, "200 to 250": 4, "250 to 300": 2, "over 300": 4}, "percent_of_heat_by_branch": {"1": 22, "2": 27, "3": 22, "4": 3, "5": 3, "6": 2, "7 to 60": 20}, "modes_that_carry_the_most_heat": [{"branch": 3, "at": "q = (1/5, 0, 0)", "equivalent_wavevectors": 2, "frequency_cm-1": 46, "speed_km_per_s": 6.6, "lifetime_ps": 40, "percent_of_heat": 5.4}, {"branch": 2, "at": "q = (1/5, 1/5, 0)", "equivalent_wavevectors": 4, "frequency_cm-1": 32, "speed_km_per_s": 3.1, "lifetime_ps": 49, "percent_of_heat": 2.9}, {"branch": 3, "at": "q = (0, 0, 1/7)", "equivalent_wavevectors": 2, "frequency_cm-1": 61, "speed_km_per_s": 6.4, "lifetime_ps": 16, "percent_of_heat": 2.8}, {"branch": 3, "at": "q = (0, 1/5, 1/7)", "equivalent_wavevectors": 4, "frequency_cm-1": 71, "speed_km_per_s": 5.6, "lifetime_ps": 9.5, "percent_of_heat": 2.0}, {"branch": 3, "at": "q = (0, 1/5, 0)", "equivalent_wavevectors": 2, "frequency_cm-1": 40, "speed_km_per_s": 5.2, "lifetime_ps": 20, "percent_of_heat": 2.0}, {"branch": 2, "at": "q = (1/5, 0, −1/7)", "equivalent_wavevectors": 2, "frequency_cm-1": 36, "speed_km_per_s": 3.7, "lifetime_ps": 35, "percent_of_heat": 2.0}, {"branch": 2, "at": "q = (0, 0, 1/7)", "equivalent_wavevectors": 2, "frequency_cm-1": 30, "speed_km_per_s": 3.3, "lifetime_ps": 40, "percent_of_heat": 1.9}, {"branch": 3, "at": "q = (1/5, 1/5, 0)", "equivalent_wavevectors": 4, "frequency_cm-1": 61, "speed_km_per_s": 5.7, "lifetime_ps": 8.2, "percent_of_heat": 1.6}], "heat_capacity_weighted_anharmonic_linewidth_percent_of_frequency": 2.0, "cubic_forces_at_classical_thermal_displacements_percent_of_harmonic": 16, "four_phonon_percent_of_heat_carrying_phonons_scattering": 6, "tunnelling_percent_of_conductivity": 10}, "structure": {"cell": {"a": 10.163, "b": 8.946, "c": 5.452, "beta": 105.04}, "sites": [["Ca", "4e", 0, 0.1964, 0.25], ["Co", "4e", 0, 0.5907, 0.25], ["Ge", "8f", 0.2154, 0.0984, 0.7717], ["O", "8f", 0.1089, 0.4072, 0.1362], ["O", "8f", 0.1367, 0.2631, 0.6553], ["O", "8f", 0.1413, 0.0293, 0.0144]], "relaxed_in": "r²SCAN+U (U = 2.3 eV on Co)", "starting_structure": "a calculated one from the Materials Project"}, "ground_state": {"method": "r²SCAN+U", "program": "dft", "energy_above_hull_meV_per_atom": 0, "magnetic_order": "antiferromagnetic"}, "notes_on_the_results": {"notes": ["The direction of the lowest principal value lies along b.", "The conductivity would be 6% higher without four-phonon scattering, and unchanged in the relaxation-time approximation.", "Our own correction for the longest sound waves, which phono3py's mesh samples poorly, gives 13% of the conductivity.", "The grains' walls are taken to scatter every phonon. The conductivity in grains includes 0.51 W/(m K) of tunnelling, which was calculated again with the walls' scattering added to the modes' widths. The values by axis within one grain include tunnelling.", "Tunnelling isn't calculated again for the mean values without four-phonon scattering and with one isotope of each element, but is held at 0.50 W/(m K).", "By the fitted force constants, the lowest optical mode at Γ is 91 cm⁻¹, moving the atoms mostly along c, with 61% of its kinetic energy on Ge and 38% on O (33% on O3); and the lowest mode of the waves that double the cell, at q = (1/2, 1/2, 0), is 65 cm⁻¹, with 52% of its kinetic energy on Ge, 24% on O (11% on O3), 13% on Co and 11% on Ca. A mode can be low because its atoms are heavy, so these shares needn't show which atom is held most loosely.", "A separate calculation of its harmonic spectrum, by frozen waves, found no imaginary mode at its own wavevectors."]}, "run_times": {"this_property": ["Drawing of randomly displaced supercells: 2 s on 4 vCPUs (AMD EPYC).", "r²SCAN+U single point, with its SCF unconverged, 11 runs (spin-polarised): from 28 min (160 atoms, 3 k-points) to 1.8 h (200 atoms, 4 k-points) on 16 vCPUs (AMD EPYC), summing to 8.6 h.", "r²SCAN+U single point, 11 runs (spin-polarised): from 48 min (160 atoms, 3 k-points) to 2.4 h (200 atoms, 4 k-points) on 32 vCPUs, summing to 17 h.", "r²SCAN+U single point, 3 runs (spin-polarised): from 20 min to 50 min (both of those: 200 atoms, 1 k-point) on 16 vCPUs (AMD EPYC), summing to 94 min.", "r²SCAN+U single point, 2 runs (120 atoms, 4 k-points, spin-polarised): 21 to 35 min each on 4 vCPUs.", "r²SCAN+U single point, 23 runs (spin-polarised): from 3.2 min (120 atoms, 3 k-points) to 19 min (200 atoms, 4 k-points) on 16 vCPUs (AMD EPYC), summing to 3.0 h.", "r²SCAN+U single point (120 atoms, 3 k-points, spin-polarised): 3.1 min on 32 vCPUs (AMD EPYC).", "PBEsol+U single point (40 atoms, 24 k-points, spin-polarised): 69 s on 4 vCPUs (Intel Xeon Platinum 8488C).", "PBEsol+U single point, 2 runs (40 atoms, spin-polarised): 10 s (24 k-points) and 22 s (84 k-points) on 16 vCPUs (AMD EPYC).", "PBEsol+U search for the lowest filling of the orbitals (40 atoms, 6 k-points, spin-polarised, light settings): 2.3 min on 4 vCPUs (Intel Xeon 6975P-C).", "PBEsol+U relaxation (40 atoms, 24 k-points, spin-polarised, 6 steps): 5 s on one H100 GPU.", "PBEsol+U single point with band energies (40 atoms, 84 k-points, bands at 58 k-points, spin-polarised): 38 s on 16 vCPUs (AMD EPYC).", "PBEsol+U single point with band energies (40 atoms, 84 k-points, bands at 21 k-points, spin-polarised): 4 s on one H100 GPU.", "PBEsol+U DFPT permittivity and Born charges with their ground state (40 atoms, 45 k-points, 96-point k-mesh for the field's response in a reduced basis, spin-polarised): 5.2 min on one H100 GPU.", "phono3py and FourPhonon, phonon Boltzmann transport with three-phonon scattering and randomly sampled four-phonon processes, after a fit of force constants to given forces (20 atoms, 350 three-phonon q-points): 5.7 min on 16 vCPUs (AMD EPYC).", "Together these used 761 vCPU-hours and 5.3 min of an H100."]}}